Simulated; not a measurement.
{"formula": "CaMg(AsO4)F", "space_group": "C2/c", "property": "point defect", "of": {"defect": "Li on Mg's site"}, "method": {"name": "r²SCAN supercell at one k-point, searched from several starting structures in PBEsol, corrected for its size, and set against HSE06's band edges", "program": "VASP 6.6.1, with our DFT code for the band edges and the permittivity, and pydefect 0.10.1 for the correction", "known_error": "Twenty-four acceptors' levels were 0.26 eV from measured ones on average, and mostly too deep, and localised holes were up to 0.8 eV too deep; formation energies were 0.5 eV off for Schottky and Frenkel pairs, nearly all in halides, and a like calculation of neutral oxygen vacancies was 0.8 eV off."}, "notes": ["Charges from +1 to −1 were calculated, in a supercell of 80 atoms whose images lie 10.0 Å apart. There, at one mean-value k-point, away from Γ, VASP relaxed ten defect structures with PBEsol, and then, with r²SCAN, the best at each charge that the defect held. A relaxation stops, often at its first step in the second functional, once it is predicted to gain under 4 meV more in the first or 8 meV in the second, and that gain is counted. One that runs out of steps may have up to 50 meV left. The size correction (after Kumagai and Oba) uses a static permittivity of 7.9 to 15.1 by axis.", "The remaining notes are on the crystal's structure and ground state.", "The gap in r²SCAN is typically 20 to 30% too narrow, by our tests."], "caution": "Some of these results are doubtful; see the notes after them.", "values": {"host_band_gap_eV": 6.32, "stable_charges": [0, -1], "further_charges_may_be_stable": true, "transition_levels": [{"charges": "0/-1", "above_valence_band_eV": 1.76, "below_conduction_band_eV": 4.55, "kind": "hole localised at the defect"}], "formation_energy_with_fermi_level_at_valence_band_top_eV": {"0": 1.85, "-1": 3.61}, "formation_energy_with_fermi_level_in_mid_gap_eV": 0.45, "growth_for_these_energies": {"favours_the_defect": "most", "chemical_potentials_from_elements_at_0_K_eV": {"Li": -3.4, "Mg": -5.68}, "in_equilibrium_with": ["O₂ gas at 1000 K and 1 bar", "solid CaF₂ from the Materials Project", "solid Ca₅(AsO₄)₃F from the Materials Project", "solid CaAs₂O₆ from the Materials Project", "solid Li₃AsO₄ from the Materials Project"]}, "unpaired_electrons": {"0": 1, "-1": 0}, "capture_of_a_carrier": {"charge_before": 0, "captures": "electron", "zero_phonon_line_eV": 4.55, "relaxation_energy_eV": 1.67, "mean_phonon_energy_meV": 60, "huang_rhys_factor": 28.0, "classical_barrier_to_nonradiative_capture_eV": 1.24, "emission_peak_if_radiative_eV": 2.88, "emission_width_at_300_K_eV": 0.82}}, "structure": {"cell": {"a": 6.698, "b": 8.944, "c": 7.066, "beta": 113.42}, "sites": [["Ca", "4e", 0, 0.3322, 0.25], ["Mg", "4a", 0, 0, 0], ["As", "4e", 0, 0.6787, 0.25], ["O", "8f", 0.1133, 0.2152, 0.6203], ["O", "8f", 0.179, 0.438, 0.9231], ["F", "4e", 0, 0.0818, 0.25]], "relaxed_in": "r²SCAN", "starting_structure": "a calculated one from the Materials Project"}, "ground_state": {"method": "r²SCAN", "program": "our DFT code", "energy_above_hull_meV_per_atom": 0, "magnetic_order": "none"}, "notes_on_the_results": {"notes": ["Aligned by the mean electrostatic potential, HSE06's valence-band top lies 0.83 eV below r²SCAN's, and its conduction-band bottom 0.39 eV above r²SCAN's, whose gap is 5.10 eV with the supercell's settings. Unless it is said below, a deep level stays put while those edges move, so its depth changes by that edge's shift.", "At the level (0/−1) the hole is localised on a single O (one with 1 As, 2 Ca and 1 Li neighbours). Its energy is taken from the orbital that it empties, in the distorted cell with that orbital filled, since r²SCAN would spread it out, and moves with the valence-band top from r²SCAN to HSE06. It isn't known whether the defect can turn positive, since no starting structure put a second hole into the first one's distortion.", "At a charge of −1, it has 2 F at 1.84 Å and 4 O at 2.19 to 2.26 Å, where Mg had 2 F at 1.91 Å and 4 O at 2.07 to 2.12 Å. At a charge of 0 the defect has the localised hole. 82% of its orbital is on one O. The O's bond to As, of 1.69 Å, lengthens by 0.08 Å, its bond to Li, of 2.22 Å, lengthens by 0.20 Å, and its 2 bonds to Ca, of 2.48 to 2.70 Å, lengthen by between 0.12 and 0.61 Å. The O moves 0.26 Å relative to those neighbours.", "At a charge of 0 the defect can capture an electron from the conduction-band bottom, which frees 4.55 eV. The atoms then move, by 4.2 amu^½ Å in mass-weighted distance, and give 1.67 eV to phonons, so the emission peaks at 2.88 eV. Of that relaxation, 0.51 eV is the correction for the cell's size, mostly for the ions' polarisation beyond it. The motion and its forces are only those within the cell. By the forces that set off that motion, the phonons' mean energy is 60 meV, and so the Huang–Rhys factor is 28. That makes the band 0.74 eV wide at half its height in the cold, and 0.82 eV at 300 K. The two states' parabolas cross 1.2 eV up, which is the classical barrier to capture without light. Any error in HSE06's gap passes into these energies. Stiff modes rule the phonons' mean energy, so the Huang–Rhys factor is a lower bound. The electron is taken from its band's edge, though by this method it first traps itself in this crystal, by 0.97 eV, which would lower the zero-phonon line by as much. In our tests in GaN, this method's emission peaks were 0.15 to 0.9 eV too low.", "By this method a hole also traps itself in the perfect crystal, by 1.13 eV, so no more than the rest of its depth binds it to the defect.", "With the Fermi level at the valence-band top, the formation energy is 3.85 eV at a charge of +1. By these runs that charge is never stable, and in a larger cell the defect may not keep it.", "F₂ and O₂ are taken as no richer than at 1000 K and 1 bar, and all else is at 0 K. With the Fermi level less than 2.71 eV below the conduction-band bottom its energy is below zero, so it would form until it had pushed the Fermi level back.", "Only the nearest neighbours are listed, so longer bonds may be left out. HSE06 often makes so wide a gap too narrow, by a few tenths of an eV or, in the widest, by over 2 eV, so levels may lie further from one edge or both than is given, and one just inside the true gap may be missed. The edges' error also passes into the formation energies of charged states, and of those with a shallow or localised carrier.", "The remaining notes are on the crystal's structure and ground state.", "The crystal's relaxation began in space group Cc with 16 atoms in the primitive cell, and ended within 0.03 Å of the higher symmetry of space group C2/c."]}, "run_times": {"this_property": ["Our DFT code, r²SCAN single point (16 atoms, 48 k-points): 9 s on 4 vCPUs (AMD EPYC).", "Our DFT code, HSE06 single point (16 atoms, 30 k-points): 26 s on 16 vCPUs (AMD EPYC).", "Our DFT code, r²SCAN single point with band energies (16 atoms, 120 k-points, bands at 4 k-points): 17 s on 4 vCPUs (AMD EPYC).", "Our DFT code, r²SCAN DFPT Γ-point phonons, permittivity and Born charges with their ground state (16 atoms, 48 k-points, further k-points of its own for the field's response): 34 s on 16 vCPUs (AMD EPYC).", "pydefect, finite-size charge corrections, 17 runs: 2 to 3 s each on 4 vCPUs (AMD EPYC), summing to 37 s.", "Its runs, timed or not, include those on the perfect crystal, and any on an element, but not those behind its hull of competing phases."]}}